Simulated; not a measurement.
{"formula": "Sc(IO3)3", "space_group": "R-3", "property": "Seebeck coefficient against doping and temperature", "of": {"carriers": "holes"}, "method": {"name": "Boltzmann equation at a constant relaxation time, on r²SCAN's bands with spin–orbit coupling and without rVV10", "program": "The DFT code and BoltzTraP2 26.3.1", "known_error": "In our only tests with gaps over 1 eV in r²SCAN, on three oxides and TiCoSb, whose gaps reach 2.2 eV, it fell short of all 14 measured coefficients, typically by a third."}, "notes": ["BoltzTraP2 interpolated the bands from 139 k-points that symmetry leaves distinct, and misses further points near the edges by about 1 meV.", "Each mass is that of one parabolic band with as many holes and the same conductivity or Seebeck coefficient.", "The values without an axis are for grains of all orientations side by side.", "While one sign of carrier conducts, the coefficient depends on how the relaxation time changes with energy, and not on its length. The second set of values has scattering in proportion to the density of states, which in doped crystals missed measurements by more, nearly always falling short, and sometimes had the wrong sign.", "Doping only moves the Fermi level in the static crystal's bands, which is crude at 10²¹ per cm³. Phonon drag and polarons are left out, and whether the crystal can be so doped or so heated isn't calculated.", "The remaining notes are on the crystal's structure and ground state.", "The gap in r²SCAN+rVV10 is typically 20 to 30% too narrow, by our tests."], "caution": "Some of these results are doubtful; see the notes after them.", "structure": {"cell": {"a": 9.724, "c": 13.904}, "sites": [["Sc", "6c", 0, 0, 0.1752], ["I", "18f", 0.0043, 0.296, 0.5816], ["O", "18f", 0.0247, 0.7558, 0.5456], ["O", "18f", 0.0267, 0.1835, 0.2669], ["O", "18f", 0.0363, 0.195, 0.9073]], "relaxed_in": "r²SCAN+rVV10", "starting_structure": "a measured one from the Crystallography Open Database"}, "values": {"net_doping_per_cm3": [1e+18, 1e+19, 1e+20, 1e+21], "seebeck_coefficient_microvolt_per_K": {"300 K": [762, 564, 366, 172], "600 K": [822, 624, 425, 228], "900 K": [849, 650, 452, 253]}, "seebeck_coefficient_with_scattering_by_density_of_states_microvolt_per_K": {"300 K": [749, 551, 354, 178], "600 K": [834, 636, 438, 242], "900 K": [854, 655, 457, 257]}, "seebeck_coefficient_by_axis_microvolt_per_K": {"a": {"300 K": [742, 544, 346, 148], "600 K": [803, 604, 406, 209], "900 K": [840, 642, 443, 246]}, "c": {"300 K": [793, 594, 397, 203], "600 K": [842, 644, 445, 245], "900 K": [857, 658, 460, 259]}}, "conductivity_over_relaxation_time_1e18_per_ohm_m_s": {"300 K": [0.0037, 0.037, 0.37, 3.2], "600 K": [0.0028, 0.028, 0.27, 2.6], "900 K": [0.0023, 0.023, 0.23, 2.2]}, "conductivity_over_relaxation_time_by_axis_1e18_per_ohm_m_s": {"a": {"300 K": [0.0034, 0.034, 0.33, 2.7], "600 K": [0.0021, 0.021, 0.21, 1.9], "900 K": [0.0016, 0.016, 0.16, 1.5]}, "c": {"300 K": [0.0044, 0.044, 0.44, 4.2], "600 K": [0.0041, 0.041, 0.41, 4.0], "900 K": [0.0036, 0.036, 0.36, 3.6]}}, "fermi_level_below_the_valence_band_top_eV": {"300 K": [-0.18, -0.12, -0.06, 0.01], "600 K": [-0.41, -0.29, -0.17, -0.04], "900 K": [-0.64, -0.46, -0.28, -0.1]}, "conductivity_mass_in_electron_masses": {"300 K": [7.5, 7.5, 7.6, 8.7], "600 K": [10, 10, 10, 11], "900 K": [12, 12, 12, 13]}, "seebeck_mass_in_electron_masses": {"300 K": [8.0, 8.0, 8.0, 7.5], "600 K": [6.4, 6.4, 6.3, 6.1], "900 K": [5.2, 5.2, 5.2, 5.0]}, "highest_power_factor_over_relaxation_time_1e10_W_per_m_K2_s": {"300 K": 9.6, "600 K": 14, "900 K": 14}, "doping_at_that_power_factor_per_cm3": {"300 K": 9e+20, "600 K": 1e+21, "900 K": 1e+21}, "seebeck_coefficient_at_that_power_factor_microvolt_per_K": {"300 K": 184, "600 K": 228, "900 K": 253}, "gap_of_these_bands_eV": 4.22}, "ground_state": {"method": "r²SCAN+rVV10", "program": "dft", "energy_above_hull_meV_per_atom": 0, "magnetic_order": "none"}, "notes_on_the_results": {"notes": ["The holes are so heavy that they may hop rather than move in bands, which the calculation assumes.", "The bands have a gap of 4.22 eV, against a gap of 4.28 eV without spin–orbit coupling.", "Within 0.3 eV of their top, the valence bands have maxima at a point near k = (0.08, 0.43, 0.6) (6 valleys), at the zone-boundary point k = (0, 0.5, 1) (3 valleys, 0.07 eV lower), at the zone-boundary point k = (0, 0, 1.5) (one valley, 0.16 eV lower) and at a point near k = (0.13, −0.08, 1.12) (2 valleys, 0.30 eV lower). Here k is in the reciprocal axes of the conventional cell. Valleys with a barrier of under 15 meV between them count as one.", "The highest power factor is sought among the dopings of 10¹⁷ to 10²¹ per cm³ that give the coefficient the carriers' own sign, and leave the Fermi level within 0.5 eV of the gap. At 600 and 900 K it is still rising at one of those limits."]}, "run_times": {"this_property": ["r²SCAN single point (26 atoms, 32 k-points): 13 s on 4 vCPUs (AMD EPYC).", "r²SCAN single point (26 atoms, 108 k-points): 10 s on 16 vCPUs (AMD EPYC).", "r²SCAN single point with band energies, 3 runs (26 atoms, 32 k-points): from 10 s (bands at 30 k-points) to 15 s (bands at 55 k-points) on 16 vCPUs (AMD EPYC), summing to 39 s.", "r²SCAN+SOC single point with band energies, 2 runs (26 atoms, 32 k-points): 20 s (bands at 20 k-points) and 2.5 min (bands at 159 k-points) on 16 vCPUs (Intel Xeon).", "BoltzTraP2, band interpolation and Boltzmann transport (26 atoms, 30 bands, 139 irreducible k-points): 11 s on 4 vCPUs (Intel Xeon).", "BoltzTraP2, band interpolation and search for valleys (26 atoms, 30 bands, 139 irreducible k-points): 3 s on 4 vCPUs (Intel Xeon).", "Together these used 60 vCPU-minutes."]}}